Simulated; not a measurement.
{"formula": "GdNi7O12", "space_group": "Im-3", "property": "orbital make-up of the electronic states", "method": {"name": "r²SCAN+U (U = 2.4 eV on Ni), with Löwdin's projections of the states", "program": "our DFT code", "known_error": "In our tests on eleven compounds of Cr to Ni, VASP's U, which acts on other orbitals than our DFT code's, gave the d states 1 to 9 points more of the valence edge, in one made the lowest empty state another band's, and moved the d states' centre up by up to 0.4 eV and the anion's p down by up to 0.6 in the five where those were compared, while another choice of orbitals often changes a share by 10 to 60% of itself."}, "notes": ["Our DFT code projects the states on free atoms' orbitals, made orthogonal by Löwdin's method, and our own script averages over energy, so counts and shares are approximate.", "A shell's centre is the mean energy of the middle 80% of its filled states, over all its element's atoms, and its marks are the means around their 10% and 90% points. Its count includes its share of the bonds, so a formally empty shell has one too.", "What a shell has below the lowest energy that is counted, as in the 2s bands of N, O and F, is left out, so its count can be short.", "r²SCAN puts Gd's filled 4f states about 3 eV too high, and its empty ones too low.", "Energies are from the Fermi level, and states are counted down to −12 eV. A shell may have gaps between its marks, so its centre is a mean and needn't be a level. Weight in a distant band can pull a mark far out, and the centre too.", "The U lowers the filled states of the shell that it acts on and raises the empty ones, so these figures depend on its size.", "Densities of states are of both spins, and are converged to about 5%, except beside narrow peaks and in dips. Those at the Fermi level are averaged over about 0.1 eV, so beside a steep edge they take in its tail.", "The rest of the states lies in shells that aren't named, such as most elements' outer s, or in no orbital, as between the atoms. Most metals' empty p shells aren't projected on, so their neighbours' counts and shares take in part of that weight.", "The d shell of Gd is wide enough to take in part of the neighbours' states, so its weight in the filled states and at the Fermi level can be too high.", "These states are calculated without spin–orbit coupling, which would split Gd 4f.", "The remaining notes are on the crystal's structure and ground state.", "r²SCAN+U can choose the wrong magnetic order, or give one to a crystal that really has none."], "caution": "The crystal's structure or ground state is in some doubt; see the notes after the results.", "structure": {"cell": {"a": 7.204}, "sites": [["Gd", "2a", 0, 0, 0], ["Ni", "6b", 0, 0.5, 0.5], ["Ni", "8c", 0.25, 0.25, 0.25], ["O", "24g", 0, 0.1752, 0.3085]], "relaxed_in": "r²SCAN+U (U = 2.4 eV on Ni)", "starting_structure": "a calculated one from the Open Quantum Materials Database"}, "values": {"filled_shells": {"Gd 5d": {"electrons_per_atom": 1.1, "centre_eV": -3.72, "lower_mark_eV": -6.6, "upper_mark_eV": -1.1}, "Gd 4f": {"electrons_per_atom": 7.1, "centre_eV": -3.32, "lower_mark_eV": -3.6, "upper_mark_eV": -3.0}, "Ni 3d": {"electrons_per_atom": 8.0, "centre_eV": -3.96, "lower_mark_eV": -6.3, "upper_mark_eV": -1.7}, "O 2p": {"electrons_per_atom": 5.0, "centre_eV": -3.61, "lower_mark_eV": -6.5, "upper_mark_eV": -1.0}}, "states_at_the_fermi_level_per_eV_per_atom": 0.16, "mean_states_per_eV_per_atom_in_ranges_from_the_fermi_level": {"−1.5 to 0 eV": 0.62, "−0.3 to 0 eV": 0.15, "0 to 0.3 eV": 0.17, "0 to 1.5 eV": 0.23}, "shares_at_the_fermi_level_percent": {"O 2p": 62, "Ni 3d": 33, "the rest": 5}, "states_at_the_fermi_level_per_eV_per_atom_of_its_element": {"Gd 5d": 0.014, "Gd 4f": 0.003, "Ni 3d": 0.15, "O 2p": 0.16}}, "ground_state": {"method": "r²SCAN+U", "program": "our DFT code", "energy_above_hull_meV_per_atom": 64, "magnetic_order": "ferromagnetic", "kind_of_order_is_decided_in_this_method": false}, "notes_on_the_results": {"notes": ["Within 1.5 eV of the Fermi level the density of states, per eV and atom and averaged over about 0.1 eV, is highest (1.19) at −1.20 eV. It stays above half of that from −2.03 to −0.68 eV, which reaches beyond those 1.5 eV. Within 1.5 eV of the Fermi level it is lowest (0.12) at +0.50 eV.", "The remaining notes are on the crystal's structure and ground state.", "The magnetic order is undecided, since the lowest states are too close to rank with confidence.", "The Ni ions lie on a symmetry axis and, by a rough count from the net moment, may have their d level partly filled, and no run started from a Jahn–Teller distortion that alternates from ion to ion. So r²SCAN+U could have missed a gap that needs such a distortion, or an order of the orbitals or charges.", "The electrons with a U may settle in several states, and this is the lowest that a search found in this cell.", "The crystal comes out as a metal with its U, which suits insulators: a U favours moments, and an order of charges or orbitals that would open a gap can be missed."]}, "run_times": {"this_property": ["Our DFT code, r²SCAN+U single point with density of states (20 atoms, 7×7×7 k-mesh, 13×13×13 k-mesh for the density of states, spin-polarised): 70 s on 16 vCPUs (AMD EPYC)."]}}